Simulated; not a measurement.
{"formula": "WMoSeS3", "space_group": "P3m1", "property": "refractive index and optical absorption", "method": {"name": "r²SCAN+rVV10 by independent particles, moved to HSE06's gap, without excitons, local fields, phonons or spin–orbit coupling", "program": "dft", "known_error": "In our tests on 54 crystals with direct gaps over 1.2 eV, it missed the refractive index measured below the gap by 3% on average, while Abbe numbers were about a quarter too high, and absorption near the edge was often only half the measured."}, "notes": ["Local fields would lower the index and the absorption most for light polarised perpendicular to its layers. In our tests on four layered semiconductors, that index less the one within the layers was 0.2 to 0.6 too high, so a large birefringence may be half the real one, and a small one many times too small or of the wrong sign. If p, d or f levels of W form a band edge, spin–orbit coupling mixes them, which can brighten a weak or forbidden transition, though not one that parity forbids, and can shrink the spread between polarisations.", "The onsets share the error of HSE06's gap. In our tests on 150 semiconductors to which it gave 1 to 4 eV, HSE06 missed the measured gap by 0.3 eV on average, and was up to about 1 eV too narrow in ionic ones.", "The remaining notes are on the crystal's structure and ground state.", "With spin–orbit coupling a gap in r²SCAN+rVV10 is usually too narrow, so it needn't be nearer the real one than the gap without."], "caution": "Some of these results are doubtful; see the notes after them.", "values": {"refractive_index_at_long_wavelengths": 3.46, "electronic_permittivity": 12.0, "refractive_index_at_589_nm": 4.3, "refractive_index_at_589_nm_by_polarisation": {"across c": 4.75, "along c": 3.2}, "birefringence_at_long_wavelengths": 0.759, "birefringence_at_589_nm": 1.551, "abbe_number": null, "onset_of_direct_absorption_at_1_per_μm_eV": 1.92, "onset_above_band_gap_eV": 0.87, "onset_of_direct_absorption_at_10_per_μm_eV": 2.11, "direct_absorption_at_589_nm_per_μm": 9.6, "efficiency_of_an_ideal_solar_cell_0.5_μm_thick_by_direct_absorption_percent": 12.3}, "structure": {"cell": {"a": 3.203, "c": 25.254}, "sites": [["W", "1a", 0, 0, 0], ["W", "1b", "1/3", "2/3", 0.2549], ["Mo", "1a", 0, 0, 0.5091], ["Mo", "1b", "1/3", "2/3", 0.7543], ["Se", "1a", 0, 0, 0.1876], ["Se", "1a", 0, 0, 0.3223], ["S", "1a", 0, 0, 0.693], ["S", "1a", 0, 0, 0.8155], ["S", "1b", "1/3", "2/3", 0.0614], ["S", "1b", "1/3", "2/3", 0.4478], ["S", "1b", "1/3", "2/3", 0.5703], ["S", "1b", "1/3", "2/3", 0.9386]], "relaxed_in": "r²SCAN+rVV10", "starting_structure": "a calculated one from the Alexandria database"}, "ground_state": {"method": "r²SCAN+rVV10", "program": "dft", "energy_above_hull_meV_per_atom": 26, "magnetic_order": "none"}, "notes_on_the_results": {"notes": ["Every transition is moved up by 0.26 eV, which makes the least direct gap 1.06 eV, as in HSE06. That is also its band gap.", "The transition across r²SCAN+rVV10's least direct gap, at K, is forbidden or nearly so: its Kane energy 2|p|²/m is under 0.01 eV. The first transition at that point whose mean Kane energy is 1 eV or more lies 0.89 eV higher.", "Direct absorption that is under 1 per μm, but can still matter in a thick piece, begins at the least direct gap of 1.06 eV.", "Some polarisation reaches 1 per μm at 1.92 eV, and at 2.35 eV all of them do, a spread of 0.43 eV. By axis, it is first reached at 1.92 eV across c and 2.35 eV along c.", "Up to 8 eV, the mean ε₂, smoothed by 0.1 eV, has peaks of 18 at 3.2 eV and 13 at 6.2 eV.", "Light of 589 nm lies above the direct gap, so the index there is the real part of a complex one, which we haven't tested and which can change fast with the wavelength. The mean index rises by 0.3575 from 656 to 486 nm, for an Abbe number of 9.2, which doesn't count, since the crystal absorbs at or near those wavelengths.", "Sunlight (AM1.5G) offers 45.3 mA/cm² above the band gap of 1.06 eV, of which a film 500 nm thick on a mirror, with no reflection at its front, absorbs 18.1. With only the radiative loss of a perfect absorber with that gap, a film's efficiency would be 12.3%.", "Spin–orbit coupling, which is left out, narrows the least direct gap by 0.29 eV, and may move the onsets by as much. The absorption at 589 nm could then be much stronger.", "The remaining notes are on the crystal's structure and ground state.", "The crystal's relaxation moved far from the starting structure.", "At its size, the gap in r²SCAN+rVV10 is typically 20 to 40% too narrow, by our tests, and can be under half the real one."]}, "run_times": {"this_property": ["HSE06 single point with band energies (12 atoms, 144 k-points, bands at 3 k-points): 58 s on 16 vCPUs (AMD EPYC).", "HSE06 single point (12 atoms, 144 k-points): 29 s on 16 vCPUs (AMD EPYC).", "r²SCAN+rVV10 single point with independent-particle optics (12 atoms, 225 k-points, 127 bands, k·p interpolation between the k-points): 76 s on 4 vCPUs (AMD EPYC).", "r²SCAN+rVV10 single point with independent-particle optics (12 atoms, 225 k-points, 1 k-point for the optics, 37 empty bands): 58 s on 4 vCPUs (AMD EPYC).", "Together these used 32 vCPU-minutes."]}}